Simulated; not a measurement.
{"formula": "ZnFeSnF6", "space_group": "C2", "property": "effective masses", "method": {"name": "r²SCAN+U without spin–orbit coupling or phonons, as the bare bands' conductivity masses, averaged over each edge's carriers at 300 K", "program": "The DFT code and BoltzTraP2 26.3.1"}, "notes": ["A carrier's mass is the harmonic mean over directions.", "The distance to the next band is the least at one k-point, among the states within 0.1 eV of the edge.", "A density-of-states mass is that of one band with both spins which would hold as many carriers.", "Spin–orbit coupling on its heavy atoms can change the masses markedly.", "The moments are held in their order, which a real crystal may have lost at 300 K. Another order, even of nearly the same energy, can halve or double a heavy mass.", "Values are capped at 50 mₑ. A heavier mass is only rough, and the interpolation's noise can make it far too light.", "These masses can depend strongly on the U, and with the same U two codes differed by a quarter in one of our tests. Real carriers in such a crystal may hop as small polarons, which are left out.", "Coordinates of k are in the reciprocal axes of the conventional cell.", "The remaining notes are on the crystal's structure and ground state.", "In our tests on five chlorides and bromides, the gap in r²SCAN with a U was up to 1.5 eV too narrow. We have tested no fluoride, whose gap may be several eV too narrow.", "r²SCAN+U can choose the wrong magnetic order, or give one to a crystal that really has none."], "caution": "Some of these results are doubtful; see the notes after them.", "structure": {"cell": {"a": 5.347, "b": 9.553, "c": 5.071, "beta": 90.33}, "sites": [["Zn", "2a", 0, 0, 0], ["Fe", "2a", 0, 0.6714, 0], ["Sn", "2b", 0, 0.3464, 0.5], ["F", "4c", 0.1396, 0.8428, 0.7823], ["F", "4c", 0.1766, 0.5092, 0.7669], ["F", "4c", 0.1854, 0.1474, 0.7973]], "relaxed_in": "r²SCAN+U (U = 2.5 eV on Fe)", "starting_structure": "a calculated one from the Alexandria database"}, "values": {"electron_mass_mₑ": 0.62, "electron_masses_by_direction_mₑ": {"along c": 0.57, "along a": 0.64, "along b": 0.64}, "electron_density_of_states_mass_mₑ": 0.39, "effective_density_of_conduction_states_at_300_K_per_cm3": 6e+18, "conduction_bottom_at": "zone-boundary point k = (0, 0, 0.5)", "distance_to_the_next_conduction_band_of_its_spin_eV": 2.03, "distance_to_the_conduction_bottom_of_the_other_spin_eV": 0.11, "hole_mass_mₑ": 36, "hole_masses_by_direction_mₑ": {"at 8° from [10−1]": 21, "along b": 35, "at 5° from [101]": "over 50"}, "hole_density_of_states_mass_mₑ": 10, "effective_density_of_valence_states_at_300_K_per_cm3": 8.5e+20, "valence_top_at": "zone-boundary point k = (0, 1, 0)", "distance_to_the_next_valence_band_of_its_spin_eV": 0.98, "distance_to_the_valence_top_of_the_other_spin_eV": 0.8}, "ground_state": {"method": "r²SCAN+U", "program": "dft", "energy_above_hull_meV_per_atom": 59, "magnetic_order": "ferromagnetic", "kind_of_order_is_decided_in_this_method": false}, "notes_on_the_results": {"notes": ["Holes, whose edge lies at the zone-boundary point k = (0, 1, 0): 21.3 mₑ at 8° from [10−1], 35.2 along b and 120 at 5° from [101], with a harmonic mean of 35.7. Their density-of-states mass, that of one band with both spins which would hold as many carriers as all their valleys do, is 10.4 mₑ. At the edge's own wavevector, the next band of its spin lies 1.43 eV lower. Among the states within 0.1 eV of the edge, that vertical distance falls to about 0.98 eV. The other spin's edge lies about 0.80 eV lower.", "The remaining notes are on the crystal's structure and ground state.", "The magnetic order is undecided, since the lowest states are too close to rank with confidence.", "The gap depends on the order: in r²SCAN+U and on the same k-points, another state, with opposed spins and no net moment, has a gap that is 0.09 eV wider."], "on_the_method": {"known_error": "We have no test on magnets or on bands as narrow as its holes', whose masses depend strongly on the functional and the U, and whose real carriers often hop as small polarons."}}, "run_times": {"this_property": ["r²SCAN+U single point with band energies, 5 runs (9 atoms, 320 k-points, spin-polarised): from 24 s (bands at 129 k-points) to 31 s (bands at 320 k-points) on 16 vCPUs (AMD EPYC), summing to 2.2 min.", "BoltzTraP2, band interpolation and Boltzmann transport (9 atoms, 3 bands, 381 irreducible k-points): 7 s on 4 vCPUs (AMD EPYC).", "Together these used 36 vCPU-minutes."]}}